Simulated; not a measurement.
{"formula": "La5Ga2Bi", "space_group": "I4/mcm", "property": "Bader charges", "method": {"name": "r²SCAN, with Bader's analysis of the density", "program": "our DFT code", "known_error": "In our tests on over 100 crystals, our DFT code's and VASP's mean charges of an element differed by 0.01 e in the median, and by about 0.3 e at most, in perchlorates, where our DFT code's match a calculation with all the electrons."}, "notes": ["Sites are numbered by element in the order of the structure's list, and are given only where an element's atoms differ by 0.05 e or more.", "A Bader charge is not an oxidation state: in a salt it's usually smaller, and in an alloy it also counts how the atoms share the space.", "Our own script averages the atoms' charges, and gives any maximum of the density on a bond between two like atoms of a non-metal or metalloid to those atoms.", "Electrons between the atoms, as in an electride, count as an atom's unless the density has a maximum there.", "The values leave out spin–orbit coupling."], "caution": "The crystal's structure or ground state is in some doubt; see the notes after the results.", "values": {"mean_charges_e": {"La": 1.05, "Ga": -1.75, "Bi": -1.76}, "charges_of_unlike_sites_e": {"La1": 1.21, "La2": 1.01}, "mean_basin_volumes_Å3": {"La": 28.5, "Ga": 33.5, "Bi": 45.5}}, "structure": {"cell": {"a": 8.647, "c": 13.629}, "sites": [["La", "4c", 0, 0, 0], ["La", "16l", 0.1534, 0.6534, 0.1412], ["Ga", "8h", 0.3522, 0.8522, 0], ["Bi", "4a", 0, 0, 0.25]], "relaxed_in": "r²SCAN", "starting_structure": "a calculated one from the Alexandria database"}, "ground_state": {"method": "r²SCAN", "program": "our DFT code", "energy_above_hull_meV_per_atom": 3, "magnetic_order": "ferromagnetic"}, "notes_on_the_results": {"notes": ["The remaining notes are on the crystal's structure and ground state.", "DFT often gives a metal weak moments that the real one lacks, so this one's may not be real."]}, "run_times": {"this_property": ["Our DFT code, r²SCAN single point with Bader charges (16 atoms, 200 k-points, spin-polarised): 57 s on 16 vCPUs (AMD EPYC)."]}}